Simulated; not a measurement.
{"formula": "PbHgS2", "space_group": "R-3m", "property": "spin–orbit splittings at the band edges", "method": {"name": "r²SCAN with spin–orbit coupling", "program": "dft", "known_error": "In our tests on 11 semiconductors with no atom heavier than tellurium, r²SCAN's split-off energies were typically 5% under the measured ones (in Carrier and Wei, arXiv:cond-mat/0403409), while its gaps are usually too narrow, and its spin splittings have had only one test against measurement (Sakano et al., arXiv:1205.3005)."}, "notes": ["The bands, and so the gap, were made self-consistent with spin–orbit coupling, with no atom moved.", "The crystal has an inversion, which with time reversal keeps every level twofold, so no band's spins are split.", "Coordinates of k are in the reciprocal axes of the conventional cell.", "The remaining notes are on the crystal's structure and ground state.", "With spin–orbit coupling a gap in r²SCAN+rVV10 is usually too narrow, so it needn't be nearer the real one than the gap without."], "caution": "The crystal's structure or ground state is in some doubt; see the notes after the results.", "values": {"r²SCAN_gap_without_the_coupling_eV": 1.66, "r²SCAN_gap_with_the_coupling_eV": 1.55, "valence_top_at": "near k = (0.27, 0.27, 1.5)", "conduction_bottom_at": "near k = (0.31, 0, 0.44)", "valence_spin_splitting_meV": 0, "valence_spin_splitting_coefficient_α_eV_Å": 0, "conduction_spin_splitting_meV": 0, "conduction_spin_splitting_coefficient_α_eV_Å": 0}, "structure": {"cell": {"a": 4.42, "c": 22.688}, "sites": [["Pb", "3a", 0, 0, 0], ["Hg", "3b", 0, 0, 0.5], ["S", "6c", 0, 0, 0.3986]], "relaxed_in": "r²SCAN+rVV10", "starting_structure": "a calculated one from the Alexandria database"}, "ground_state": {"method": "r²SCAN+rVV10", "program": "dft", "energy_above_hull_meV_per_atom": 135, "magnetic_order": "none"}, "notes_on_the_results": {"notes": ["Without the coupling, neither edge is a threefold level that lies clear of the other bands, so no split-off energy is given.", "The remaining notes are on the crystal's structure and ground state.", "Spin–orbit coupling narrows the gap in r²SCAN+rVV10 little, if at all. In our tests on such compounds of Pb, Bi or Po, that gap was typically 20 to 30% narrower than HSE06's, which may itself be too wide."]}, "run_times": {"this_property": ["r²SCAN single point, 2 runs (4 atoms): 4 s (75 k-points) and 9 s (338 k-points) on 4 vCPUs (Intel Xeon).", "r²SCAN single point with band energies, 3 runs (4 atoms, 75 k-points): from 8 s (bands at 70 k-points) to 8 s (bands at 15 k-points) on 4 vCPUs (Intel Xeon), summing to 24 s.", "r²SCAN+SOC single point with band energies (4 atoms, 75 k-points, with a search for the band edges over many further k-points): 8 s on 16 vCPUs (Intel Xeon).", "Together these used 4.6 vCPU-minutes."]}}